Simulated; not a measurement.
{"formula": "Fe5RuIr6", "space_group": "Immm", "property": "plasma frequency and Fermi velocity", "method": {"name": "r²SCAN", "program": "The DFT code and BoltzTraP2 26.3.1", "known_error": "In our tests on 28 metals, its plasma frequencies missed the measured ones by 13% in the median and were mostly too high, most of all in the magnets Fe and FeSn, at 1.7 and 2.6 times the measured."}, "notes": ["BoltzTraP2 interpolated the bands from 4246 irreducible k-points. The sums over the Fermi surface are at 300 K, without spin–orbit coupling. The plasma frequency is Drude's, unscreened. All electrons are taken to have one mean free path λ, which isn't calculated. Correlations that make electrons heavier are left out.", "These are the figures of the magnetic order that is given, and can change much with that order.", "The remaining notes are on the crystal's structure and ground state.", "r²SCAN puts the magnetic metals Cr, Fe and Co too low in energy beside many of their compounds, so one that has been made can seem unstable, most of all where that element is among its competing phases.", "The magnetic orders were compared without spin–orbit coupling, which is strong on Ru, and can change which is lowest.", "r²SCAN can give a metal moments that are too large, or that the real one lacks, and can choose the wrong order."], "caution": "The crystal's structure or ground state is in some doubt; see the notes after the results.", "values": {"plasma_frequency_eV": 4.05, "rms_fermi_velocity_1e5_m_per_s": 3.55, "resistivity_times_mean_free_path_1e-16_ohm_m2": 11.8, "lowest_plasma_frequency_eV": 3.41, "highest_plasma_frequency_eV": 4.48, "resistivity_times_mean_free_path_along_best_axis_1e-16_ohm_m2": 9.55, "resistivity_times_mean_free_path_along_worst_axis_1e-16_ohm_m2": 17.1, "spin_polarisation_of_current_percent": 13}, "structure": {"cell": {"a": 3.882, "b": 7.109, "c": 11.67}, "sites": [["Fe", "2a", 0, 0, 0], ["Fe", "4i", 0, 0, 0.3401], ["Fe", "4j", 0.5, 0, 0.1694], ["Ru", "2d", 0.5, 0, 0.5], ["Ir", "4h", 0, 0.2568, 0.5], ["Ir", "8l", 0, 0.2464, 0.1672]], "relaxed_in": "r²SCAN", "starting_structure": "a calculated one from the Alexandria database"}, "ground_state": {"method": "r²SCAN", "program": "dft", "energy_above_hull_meV_per_atom": 57, "magnetic_order": "ferrimagnetic", "kind_of_order_is_decided_in_this_method": false}, "notes_on_the_results": {"notes": ["The plasma frequency is 4.48 eV along b, 4.20 along a and 3.41 along c, with a root mean square of 4.05.", "The resistivity times λ is 9.55 × 10⁻¹⁶ Ω m² along b, 10.9 along a and 17.1 along c, with a harmonic mean of 11.8.", "The mean plasma frequency is 3.05 eV for the majority spin and 2.67 eV for the minority spin, which add in squares. In these sums the two spins have 0.35 and 0.32 states per eV and atom, with root-mean-square velocities of 3.69 and 3.40 × 10⁵ m/s. With one relaxation time, the current's spin polarisation is 13%, in favour of the majority spin.", "The remaining notes are on the crystal's structure and ground state.", "The magnetic order is undecided, since the lowest states are too close to rank with confidence."]}, "run_times": {"this_property": ["r²SCAN single point with band energies, 22 runs (12 atoms, 640 k-points, spin-polarised): from 25 s (bands at 378 k-points) to 1.9 min (bands at 424 k-points) on 16 vCPUs, summing to 21 min.", "BoltzTraP2, band interpolation and Boltzmann transport, 4 runs (12 atoms): from 5 s (18 bands, 78 irreducible k-points) to 20 s (20 bands, 1,513 irreducible k-points) on 4 vCPUs (AMD EPYC), summing to 39 s.", "BoltzTraP2, band interpolation and Boltzmann transport (12 atoms, 20 bands, 4,246 irreducible k-points): 57 s on 32 vCPUs (AMD EPYC).", "Together these used 6.1 vCPU-hours."]}}